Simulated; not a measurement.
{"subject": "A step of wet etching: the Ge–O bond of GeH₂(SiH₃)–OH, attacked in water by HF with H₃O⁺, with 3 further water molecules", "context": "The cluster is a free molecule that stands for one site of SiGe, with no lattice to hold it. The etchant is met in acidified HF. Clusters and etchants are crossed systematically, so this needn't be a workable etch, and one step's rate isn't a film's etch rate.", "cluster_smiles": "[SiH3][GeH2:1][OH:2]", "etchant_smiles": "[FH:3].[OH3+]", "numbered_atoms": "1 is the centre, 2 leaves it, and 3 or an atom like it attacks. Protons on N, O, S and halogens are free to move, so the names are of the starting forms.", "total_charge": 1, "method": {"search": "A learned potential (OrbMol-v2), with a correction for the solvent that we fitted to DFT, searched at random for the complexes, intermediates and saddles, with protons passing directly or by way of the other molecules. It kept only paths on which the named etchant breaks the named bond, though a water may bind the centre too, and which leave the cluster's other bonds whole. So an attack by another of the molecules, on another bond or on a capping group may be faster. Most of that search ran on a quicker network that we taught to copy the potential, which then refined the lowest. All structures are closed shells, so no path by way of radicals, or of the solid's own electrons and holes, was searched.", "structures_and_vibrations": "B3LYP-D4 in PySCF, in a C-PCM continuum of water with SMD's radii (but at least 2 Å for metals), then converged the lowest candidates, followed each saddle downhill to both its ends by relaxations in short steps, and gave the vibrations, by differences of its forces. Its basis is def2-SVP on H to F, and def2-TZVP on heavier atoms without the main groups' f functions, with diffuse functions on N, chalcogens and halogens. Every structure, vibration and energy here is from DFT or beyond. ", "energies": "Final energies are single points by PySCF, in the def2-TZVPD basis with density fitting, in SMD's continuum of water at 25 °C, with SMD18's radii for Br and I and at least 2 Å for each metal. Elements past Kr have def2's scalar-relativistic core potentials, and there is no other relativity, no spin–orbit coupling and no counterpoise correction. The second continuum is C-PCM, with 1.2 times the van der Waals radii (1.32 Å for H, and at least 2.4 Å for metals) and no surface tensions. The values in a vacuum are on the same structures. There most ions with two or more negative charges don't bind their last electrons, which only the basis holds in. CCSD(T) is a composite estimate of its basis limit in a vacuum, with ωB97M-V's solvation energy added: Hartree–Fock in quadruple zeta, MP2's correlation extrapolated from triple and quadruple zeta (both by PySCF), and Psi4's DLPNO-CCSD(T) less its local MP2 in triple zeta, with its normal cut-offs, but for a tight one on pairs and looser ones on triples. The bases are jun-cc-pV(n+d)Z for H, B to F and Al to Cl, cc-pwCVnZ for the d block, and aug-cc-pwCVnZ less its highest diffuse shell for the heavier p block, with core potentials from Cu on. The d block's outer cores and the heavier p block's d shells are correlated, and other cores are frozen. On 14 small reactions of ours, the local approximation was 0.014 eV (0.6% of their mean size) from canonical CCSD(T) on average, and at most 0.04 eV (3%), and bound every complex a little too weakly.", "charges_and_bond_orders": "Charges, Wiberg's bond orders (both in intrinsic atomic orbitals) and frontier levels are ωB97M-V's in SMD. Atoms are numbered by their lines in that point's own structure, and angles are in degrees.", "free_energies": "A free energy adds to each method's energy the zero-point and thermal terms of a rigid rotor and harmonic oscillator, with Grimme's free-rotor entropy for soft modes, at 1 mol/L. Each state is the lowest arrangement that was found for it, with no symmetry number or entropy of conformers, so values are for one bond. Changes of conformer and of hydrogen bonds, the moves of protons away from an intermediate's centre or within the reactants' and products' complexes, and a metal's uptake of water are all taken to be fast.", "barriers_and_rates": "The barrier is the largest rise in free energy along the path, from the separate reactants, their complex, or any intermediate that is reached before that rise's top. B3LYP-D4, with estimated thermal terms, judges which minima off the path are so reached. But where such a minimum seemed deep enough to raise the barrier, and its way in lay within about 30 kJ/mol of that top, ωB97M-V at 25 °C settles it for all methods. Every method's barrier is along the path that is lowest by ωB97M-V, which needn't be its own lowest. Rates are Eyring's, with no tunnelling or recrossing. The continuum is that of pure water at 25 °C at every temperature, which is a rough stand-in for a hot or concentrated bath, and its own entropy is counted in the energy. Bringing molecules together costs a gas's entropy here, so a barrier from the separate reactants probably grows too fast with temperature, by roughly 15 kJ/mol in 100 K, and these rates give no reliable activation energy."}, "known_errors": "These calculations missed their check against measurements, in every method. On 31 measured rates of molecules in water, ωB97M-V's barriers are 13 kJ/mol (17%) off on average, which is over a hundredfold in rate. It orders 49 of 53 clearly different pairs of molecules' rates rightly, but its differences are about as far off as the measured ones are large. Against 19 etch rates of Si, Ge and their compounds, each taken as one site's barrier, it's 27 kJ/mol (30%) off, and orders only 16 of 21 clear pairs rightly, so it doesn't predict selectivities. Its 22 activation energies are 30 kJ/mol (51%) too low on average. No molecule tested an oxidation, fluoride's attack on Si, or any bond of Si or Ge but Si–O, and nothing tested HfO₂, ZrO₂, a low-k film or any III–V compound but AlN. In our own tests, three new searches in place of the one, with an earlier and less thorough way of following them up, moved 102 barriers by 4 kJ/mol (6%) on average, 13 of them by over 10, and by at most 26. Converging and vibrating the structures again in a triple-zeta basis on every atom moved 21 smaller cases' barriers by 1.2 kJ/mol (1.4%) on average, and by at most 4. The forces leave out the grid's response. Adding it, on a finer grid, moved 34 structures' free energies by 0.3 kJ/mol on average (0.4% of a typical barrier), and by at most 3.", "separate_reactants": {"about": "The zero of every level is the cluster alone at 1 mol/L, and the etchant together with its waters at 1 mol/L, each in the continuum. That leaves out the coming together of HF and H₃O⁺ from a dilute bath, whose free energy is +21 kJ/mol by ωB97M-V at 1 mol/L, from three waters round each.", "cluster": {"centre": "Ge2", "centre's_charge": 0.67, "centre's_neighbours": [{"atoms": "Ge2–O1", "group": "OH, which leaves", "length_ang": 1.836, "bond_order": 0.74, "charge": -0.9, "hydrogen_bonds_accepted": 0}, {"atoms": "Ge2–Si3", "group": "SiH₃", "length_ang": 2.39, "bond_order": 0.98, "charge": 0.43, "angle_from_the_leaving_atom": 104}, {"atoms": "Ge2–H5", "group": "H", "length_ang": 1.544, "bond_order": 0.93, "charge": -0.11, "angle_from_the_leaving_atom": 107}, {"atoms": "Ge2–H6", "group": "H", "length_ang": 1.544, "bond_order": 0.93, "charge": -0.11, "angle_from_the_leaving_atom": 107}], "highest_filled_eV": -10.157, "lowest_empty_eV": 1.017}, "etchant_with_its_waters": {"molecules": "HF + H₃O⁺ + 3 H₂O", "highest_filled_eV": -12.274, "imaginary_modes_counted_as_real_per_cm": ["30i"]}}, "mechanism": "associative: the centre takes a new group, and the bond breaks afterwards", "lowest_path_found": [{"point": "the reactants' complex", "molecules": "GeSiH₇O⁺ + F⁻ + H₃O⁺ + 3 H₂O", "free_energy_at_25_C_kJ_per_mol": {"ωB97M-V": 15.2, "PBE0-D3(BJ)": 12.9, "r²SCAN-D4": 14.2, "LC-ωPBE-D3(BJ)": 16.6, "ωB97M-V in C-PCM": 18.3}, "energy_without_thermal_terms_by_ωB97M-V_kJ_per_mol": -45.0, "centre": "Ge2", "centre's_charge": 0.66, "centre's_neighbours": [{"atoms": "Ge2–O3", "group": "OH₂, which leaves", "length_ang": 1.904, "bond_order": 0.6, "charge": -0.7, "hydrogen_bonds_accepted": 0}, {"atoms": "Ge2–Si1", "group": "SiH₃", "length_ang": 2.396, "bond_order": 0.98, "charge": 0.44, "angle_from_the_leaving_atom": 106}, {"atoms": "Ge2–H12", "group": "H", "length_ang": 1.533, "bond_order": 0.96, "charge": -0.06, "angle_from_the_leaving_atom": 100}, {"atoms": "Ge2–H13", "group": "H", "length_ang": 1.534, "bond_order": 0.96, "charge": -0.07, "angle_from_the_leaving_atom": 102}]}, {"point": "held point 1", "what": "No lower saddle was found for this part, in which Ge2–F4 forms and H15 moves from F4 to O8. In its place this is the structure relaxed with Ge2–F4 held apart, from which DFT falls to the bonded side when it's let go.", "force_left_on_that_bond_eV_per_ang": 0.1, "free_energy_at_25_C_kJ_per_mol": {"ωB97M-V": 26.0, "PBE0-D3(BJ)": 30.0, "r²SCAN-D4": 34.9, "LC-ωPBE-D3(BJ)": 28.3, "ωB97M-V in C-PCM": 28.6}, "energy_without_thermal_terms_by_ωB97M-V_kJ_per_mol": -28.2, "centre": "Ge2", "centre's_charge": 0.64, "centre's_neighbours": [{"atoms": "Ge2–O3", "group": "OH₂, which leaves", "length_ang": 1.934, "bond_order": 0.56, "charge": -0.68, "hydrogen_bonds_accepted": 0}, {"atoms": "Ge2–Si1", "group": "SiH₃", "length_ang": 2.396, "bond_order": 0.98, "charge": 0.46, "angle_from_the_leaving_atom": 103}, {"atoms": "Ge2–F4", "group": "FH", "length_ang": 3.367, "bond_order": 0, "charge": -0.58, "hydrogen_bonds_accepted": 0, "angle_from_the_leaving_atom": 163}, {"atoms": "Ge2–H12", "group": "H", "length_ang": 1.533, "bond_order": 0.96, "charge": -0.06, "angle_from_the_leaving_atom": 100}, {"atoms": "Ge2–H13", "group": "H", "length_ang": 1.533, "bond_order": 0.95, "charge": -0.07, "angle_from_the_leaving_atom": 103}], "other_imaginary_modes_counted_as_real_per_cm": ["14i"]}, {"point": "intermediate 1", "what": "an adduct", "molecules": "GeSiH₇OF + H₃O⁺ + 3 H₂O", "free_energy_at_25_C_kJ_per_mol": {"ωB97M-V": 3.8, "PBE0-D3(BJ)": 9.9, "r²SCAN-D4": 9.7, "LC-ωPBE-D3(BJ)": 8.7, "ωB97M-V in C-PCM": 5.6}, "energy_without_thermal_terms_by_ωB97M-V_kJ_per_mol": -59.8, "centre": "Ge2", "centre's_charge": 0.68, "centre's_neighbours": [{"atoms": "Ge2–O3", "group": "OH₂, which leaves", "length_ang": 2.433, "bond_order": 0.2, "charge": -0.74, "hydrogen_bonds_accepted": 0}, {"atoms": "Ge2–Si1", "group": "SiH₃", "length_ang": 2.39, "bond_order": 0.98, "charge": 0.42, "angle_from_the_leaving_atom": 85}, {"atoms": "Ge2–F4", "group": "F", "length_ang": 1.903, "bond_order": 0.46, "charge": -0.62, "hydrogen_bonds_accepted": 1, "angle_from_the_leaving_atom": 175}, {"atoms": "Ge2–H12", "group": "H", "length_ang": 1.533, "bond_order": 0.95, "charge": -0.08, "angle_from_the_leaving_atom": 83}, {"atoms": "Ge2–H13", "group": "H", "length_ang": 1.53, "bond_order": 0.94, "charge": -0.09, "angle_from_the_leaving_atom": 80}]}, {"point": "held point 2", "what": "No lower saddle was found for this part, in which Ge2–O3 breaks. In its place this is the structure relaxed with Ge2–O3 held apart, from which DFT falls to the bonded side when it's let go.", "force_left_on_that_bond_eV_per_ang": 0.12, "free_energy_at_25_C_kJ_per_mol": {"ωB97M-V": 12.9, "PBE0-D3(BJ)": 18.9, "r²SCAN-D4": 19.6, "LC-ωPBE-D3(BJ)": 17.0, "ωB97M-V in C-PCM": 14.6}, "energy_without_thermal_terms_by_ωB97M-V_kJ_per_mol": -40.7, "centre": "Ge2", "centre's_charge": 0.7, "centre's_neighbours": [{"atoms": "Ge2–O3", "group": "OH₂, which leaves", "length_ang": 3.456, "bond_order": 0, "charge": -0.82, "hydrogen_bonds_accepted": 0}, {"atoms": "Ge2–Si1", "group": "SiH₃", "length_ang": 2.4, "bond_order": 0.97, "charge": 0.43, "angle_from_the_leaving_atom": 73}, {"atoms": "Ge2–F4", "group": "F", "length_ang": 1.84, "bond_order": 0.55, "charge": -0.58, "hydrogen_bonds_accepted": 1, "angle_from_the_leaving_atom": 171}, {"atoms": "Ge2–H12", "group": "H", "length_ang": 1.537, "bond_order": 0.95, "charge": -0.08, "angle_from_the_leaving_atom": 87}, {"atoms": "Ge2–H13", "group": "H", "length_ang": 1.534, "bond_order": 0.95, "charge": -0.08, "angle_from_the_leaving_atom": 72}], "other_imaginary_modes_counted_as_real_per_cm": ["26i"]}, {"point": "the products' complex", "molecules": "GeSiH₅F + H₃O⁺ + 4 H₂O", "free_energy_at_25_C_kJ_per_mol": {"ωB97M-V": -1.0, "PBE0-D3(BJ)": 3.0, "r²SCAN-D4": 5.3, "LC-ωPBE-D3(BJ)": 4.0, "ωB97M-V in C-PCM": 3.9}, "energy_without_thermal_terms_by_ωB97M-V_kJ_per_mol": -61.2, "centre": "Ge2", "centre's_charge": 0.71, "centre's_neighbours": [{"atoms": "Ge2–O3", "group": "OH₃, which leaves", "length_ang": 4.386, "bond_order": 0, "charge": -0.61, "hydrogen_bonds_accepted": 0}, {"atoms": "Ge2–Si1", "group": "SiH₃", "length_ang": 2.396, "bond_order": 0.97, "charge": 0.44}, {"atoms": "Ge2–F4", "group": "F", "length_ang": 1.848, "bond_order": 0.54, "charge": -0.56, "hydrogen_bonds_accepted": 2}, {"atoms": "Ge2–H12", "group": "H", "length_ang": 1.536, "bond_order": 0.95, "charge": -0.07}, {"atoms": "Ge2–H13", "group": "H", "length_ang": 1.537, "bond_order": 0.95, "charge": -0.08}]}], "barrier": {"at_25_C_kJ_per_mol": {"ωB97M-V": 26.0, "PBE0-D3(BJ)": 30.0, "r²SCAN-D4": 34.9, "LC-ωPBE-D3(BJ)": 28.3, "ωB97M-V in C-PCM": 28.6}, "range_over_the_methods_kJ_per_mol": 8.9, "that_range_as_percent_of_ωB97M-V's_barrier": 34, "by_ωB97M-V_it_runs": "from the separate reactants to held point 1", "its_parts_by_ωB97M-V_kJ_per_mol": {"energy_in_a_vacuum": -43.8, "the_continuum": 15.6, "zero_point_energy": 8.1, "thermal_enthalpy": 3.7, "minus_T_times_entropy": 42.4}, "the_same_rise_by_the_structures'_B3LYP-D4_kJ_per_mol": 25.1}, "rates": [{"celsius": 25, "barrier_by_ωB97M-V_kJ_per_mol": 26.0, "log10_of_the_rate_per_second_with_1_mol_per_L_of_etchant_with_its_parts_together": {"ωB97M-V": 8.2, "PBE0-D3(BJ)": 7.5, "r²SCAN-D4": 6.7, "LC-ωPBE-D3(BJ)": 7.8, "ωB97M-V in C-PCM": 7.8}}, {"celsius": 80, "barrier_by_ωB97M-V_kJ_per_mol": 34.6, "log10_of_the_rate_per_second_with_1_mol_per_L_of_etchant_with_its_parts_together": {"ωB97M-V": 7.8, "PBE0-D3(BJ)": 7.2, "r²SCAN-D4": 6.4, "LC-ωPBE-D3(BJ)": 7.4, "ωB97M-V in C-PCM": 7.4}}], "other_minima": [{"point": "intermediate 2", "what": "an adduct", "molecules": "GeSiH₉O₂⁺ + HF + 3 H₂O", "free_energy_at_25_C_kJ_per_mol": {"ωB97M-V": 7.1, "PBE0-D3(BJ)": 13.7, "r²SCAN-D4": 16.9, "LC-ωPBE-D3(BJ)": 12.7, "ωB97M-V in C-PCM": 1.3}, "energy_without_thermal_terms_by_ωB97M-V_kJ_per_mol": -49.2, "centre": "Ge2", "centre's_charge": 0.62, "centre's_neighbours": [{"atoms": "Ge2–O3", "group": "OH₂, which leaves", "length_ang": 2.005, "bond_order": 0.47, "charge": -0.69, "hydrogen_bonds_accepted": 0}, {"atoms": "Ge2–Si1", "group": "SiH₃", "length_ang": 2.39, "bond_order": 0.98, "charge": 0.45, "angle_from_the_leaving_atom": 102}, {"atoms": "Ge2–O7", "group": "OH₂", "length_ang": 2.443, "bond_order": 0.19, "charge": -0.73, "hydrogen_bonds_accepted": 0, "angle_from_the_leaving_atom": 176}, {"atoms": "Ge2–H12", "group": "H", "length_ang": 1.528, "bond_order": 0.96, "charge": -0.07, "angle_from_the_leaving_atom": 94}, {"atoms": "Ge2–H13", "group": "H", "length_ang": 1.529, "bond_order": 0.96, "charge": -0.07, "angle_from_the_leaving_atom": 94}], "imaginary_modes_counted_as_real_per_cm": ["9i"]}], "ways_into_side_wells": [{"from": "the reactants' complex", "to": "intermediate 2", "point": "held point 3", "what": "No lower saddle was found for this part, in which Ge2–O7 forms. In its place this is the structure relaxed with Ge2–O7 held apart, from which DFT falls to the bonded side when it's let go.", "force_left_on_that_bond_eV_per_ang": 0.07, "free_energy_at_25_C_kJ_per_mol": {"ωB97M-V": 16.5, "PBE0-D3(BJ)": 19.2, "r²SCAN-D4": 24.2, "LC-ωPBE-D3(BJ)": 17.9, "ωB97M-V in C-PCM": 20.9}, "energy_without_thermal_terms_by_ωB97M-V_kJ_per_mol": -32.2, "centre": "Ge2", "centre's_charge": 0.64, "centre's_neighbours": [{"atoms": "Ge2–O3", "group": "OH₂, which leaves", "length_ang": 1.921, "bond_order": 0.58, "charge": -0.68, "hydrogen_bonds_accepted": 0}, {"atoms": "Ge2–Si1", "group": "SiH₃", "length_ang": 2.396, "bond_order": 0.97, "charge": 0.44, "angle_from_the_leaving_atom": 106}, {"atoms": "Ge2–O7", "group": "OH₂", "length_ang": 3.458, "bond_order": 0, "charge": -0.81, "hydrogen_bonds_accepted": 0, "angle_from_the_leaving_atom": 168}, {"atoms": "Ge2–H12", "group": "H", "length_ang": 1.532, "bond_order": 0.96, "charge": -0.06, "angle_from_the_leaving_atom": 100}, {"atoms": "Ge2–H13", "group": "H", "length_ang": 1.532, "bond_order": 0.96, "charge": -0.06, "angle_from_the_leaving_atom": 100}], "other_imaginary_modes_counted_as_real_per_cm": ["48i"]}], "net_reaction": {"about": "That bond's reaction with the neutral reagent, between separate molecules in the continuum with no explicit water, each at 1 mol/L but for water, which is pure. Against eight measured equilibria, ωB97M-V's net reactions are 28 kJ/mol (109%) too favourable for the four in which HF replaces a borate's OH, and 6 (47%) off on average for the rest. Against the NBS tables (Wagman et al., J. Phys. Chem. Ref. Data 11, Suppl. 2, 1982), ωB97M-V in SMD hydrates a lone HF 14 kJ/mol (43%) too weakly, and a water 4 kJ/mol (16%) too strongly, which by itself makes the side with HF too high.", "smiles": "F + [OH][GeH2][SiH3] >> O + [F][GeH2][SiH3]", "free_energy_at_25_C_kJ_per_mol": {"ωB97M-V": -31.4, "PBE0-D3(BJ)": -29.1, "r²SCAN-D4": -32.0, "LC-ωPBE-D3(BJ)": -30.8, "CCSD(T)": -27.0, "ωB97M-V in C-PCM": -28.4}, "energy_without_thermal_terms_by_ωB97M-V_kJ_per_mol": -41.1}, "other_saddles_or_held_points": {"about": "These are the structures' own B3LYP-D4 energies, with no thermal terms, above the reactants' complex. None is on the paths above.", "list": [{"between": ["the reactants' complex", "the products' complex"], "is_a_saddle": true, "energy_kJ_per_mol": 29.6, "changing_bonds_ang": ["Ge–O 2.06", "Ge–F 2.31", "F–H 1.21", "O–H 1.15", "O–H 1.02"]}]}, "starts_in_the_search": 10570, "doubts": ["Some of these results are doubtful; see the notes after them."], "series": ["Ge–OH, with H or SiH₃ on the centre, in which what changes is the number of SiH₃ groups on the centre", "GeH₂(SiH₃)–OH with each etchant"], "structures_ang": {"the separate cluster": ["O 0.934 -1.454 -1.025", "Ge 0.444 0.295 -0.756", "Si -0.856 0.219 1.249", "H 1.469 -1.551 -1.828", "H -0.347 0.748 -2.002", "H 1.740 1.126 -0.638", "H -2.026 -0.675 1.054", "H -1.332 1.587 1.578", "H -0.026 -0.295 2.367"], "the reactants' complex": ["Si -1.599 1.751 -2.009", "Ge -1.969 2.155 0.323", "O -0.828 0.954 1.261", "F -1.612 -1.322 1.519", "O 2.214 -1.267 2.086", "O 0.919 -1.406 -1.564", "O 1.526 0.641 0.197", "O 0.347 -2.508 0.789", "H -1.697 0.291 -2.256", "H -0.250 2.240 -2.381", "H -2.637 2.474 -2.783", "H -3.332 1.733 0.885", "H -1.505 3.511 0.868", "H -1.200 -0.031 1.379", "H 1.958 1.431 -0.164", "H 1.109 -2.117 1.345", "H 2.195 -0.478 1.497", "H 3.106 -1.638 1.996", "H 0.170 -1.282 -2.171", "H 1.613 -1.833 -2.093", "H 0.104 0.879 0.865", "H 1.388 0.024 -0.560", "H -0.547 -2.013 1.115", "H 0.526 -2.191 -0.146"], "held point 1": ["Si 1.819 1.075 -0.500", "Ge 1.664 -0.877 0.881", "O 1.470 -2.299 -0.415", "F 1.239 1.971 2.627", "O -1.709 0.226 -1.920", "O -2.163 0.188 0.818", "O -0.250 -2.056 -2.192", "O -1.102 2.317 2.043", "H 2.115 0.609 -1.878", "H 2.930 1.915 0.001", "H 0.539 1.814 -0.479", "H 2.950 -1.339 1.576", "H 0.431 -1.066 1.771", "H 1.417 -3.194 -0.035", "H 0.266 2.104 2.403", "H -0.782 -1.223 -2.101", "H -1.256 1.029 -2.226", "H -2.531 0.190 -2.436", "H -2.001 0.217 -0.153", "H -1.707 -0.611 1.124", "H -0.892 -2.783 -2.171", "H 0.707 -2.204 -1.154", "H -1.652 2.480 2.825", "H -1.498 1.518 1.591"], "intermediate 1": ["Si 1.564 1.291 -0.435", "Ge 0.798 0.508 1.689", "O -0.899 2.237 1.475", "F 2.023 -0.928 1.928", "O 0.058 -2.141 -1.633", "O 1.870 -2.733 -0.006", "O -2.296 1.526 -0.789", "O -1.979 -1.185 -0.537", "H 1.845 2.746 -0.340", "H 2.803 0.571 -0.820", "H 0.522 1.061 -1.465", "H 1.180 1.293 2.948", "H -0.467 -0.344 1.811", "H -1.454 2.086 0.672", "H 1.944 -2.102 0.754", "H -0.780 -1.701 -1.162", "H 0.420 -1.505 -2.275", "H -0.576 3.149 1.405", "H 1.703 -3.604 0.387", "H 0.810 -2.366 -0.928", "H -1.862 1.872 -1.586", "H -3.225 1.798 -0.868", "H -1.913 -1.325 0.422", "H -2.086 -0.206 -0.648"], "held point 2": ["Si -1.134 -0.377 1.701", "Ge -0.987 1.793 0.686", "O 1.795 1.450 2.708", "F -2.321 1.810 -0.581", "O -2.705 -0.379 -2.109", "O 2.683 -0.297 0.663", "O -0.627 -1.727 -1.679", "O 1.354 -0.216 -1.717", "H -2.361 -1.039 1.195", "H 0.056 -1.190 1.364", "H -1.231 -0.203 3.170", "H -1.398 2.979 1.572", "H 0.251 2.110 -0.163", "H 2.122 0.835 2.017", "H 1.988 -0.463 -2.410", "H 1.645 0.890 3.483", "H -2.791 -0.109 -3.038", "H -2.618 0.456 -1.596", "H 2.568 -1.192 1.023", "H 3.641 -0.203 0.538", "H -1.488 -1.167 -1.893", "H -0.531 -2.415 -2.361", "H 0.230 -1.100 -1.709", "H 1.860 -0.247 -0.863"], "the products' complex": ["Si -1.764 1.408 1.307", "Ge -2.212 0.469 -0.851", "O 2.153 0.119 -0.605", "F -1.556 -1.256 -0.760", "O 1.114 2.476 -0.922", "O 1.793 -0.698 1.772", "O -0.408 -2.257 1.579", "O 0.842 -1.502 -2.111", "H -2.559 0.673 2.320", "H -0.319 1.298 1.602", "H -2.178 2.832 1.265", "H -3.684 0.213 -1.208", "H -1.418 1.029 -2.041", "H 1.740 1.042 -0.726", "H 0.987 -1.283 1.757", "H 1.654 -0.536 -1.215", "H 0.332 2.431 -1.496", "H 1.722 3.084 -1.373", "H 2.525 -1.267 2.058", "H 2.014 -0.196 0.374", "H -0.878 -1.979 0.769", "H -1.052 -2.140 2.295", "H 1.196 -2.405 -2.090", "H -0.043 -1.556 -1.696"], "intermediate 2": ["Si 0.334 1.605 1.276", "Ge 1.243 -0.602 1.376", "O 0.141 -1.554 -0.002", "F -3.280 0.384 -1.507", "O 0.641 -0.640 -2.463", "O -1.343 1.232 -2.665", "O 2.606 0.394 3.141", "O -2.402 -1.293 0.452", "H -0.555 1.728 0.097", "H 1.450 2.577 1.167", "H -0.436 1.863 2.517", "H 0.838 -1.542 2.511", "H 2.573 -0.916 0.691", "H -2.898 -2.125 0.398", "H -2.454 0.749 -1.993", "H 0.322 -1.249 -0.937", "H 1.533 -0.258 -2.517", "H 0.606 -1.307 -3.169", "H -0.603 0.574 -2.610", "H -1.016 2.026 -2.212", "H 2.946 -0.291 3.739", "H 3.398 0.844 2.803", "H -0.861 -1.486 0.150", "H -2.785 -0.714 -0.244"], "held point 3": ["Si 0.066 1.690 1.105", "Ge 1.069 -0.479 1.276", "O 0.188 -1.559 -0.046", "F -3.130 0.454 -1.336", "O 0.709 -0.735 -2.483", "O -1.245 1.185 -2.649", "O 3.017 0.842 3.810", "O -2.335 -1.616 0.219", "H 0.606 2.553 2.183", "H -1.401 1.541 1.250", "H 0.393 2.262 -0.223", "H 0.757 -1.296 2.534", "H 2.521 -0.627 0.811", "H -2.733 -2.432 -0.122", "H -2.322 0.773 -1.882", "H 0.396 -1.286 -0.995", "H 1.612 -0.382 -2.554", "H 0.641 -1.413 -3.176", "H -0.513 0.519 -2.607", "H -0.871 2.008 -2.295", "H 3.644 0.349 3.259", "H 2.467 0.153 4.214", "H -0.843 -1.611 0.049", "H -2.694 -0.891 -0.343"]}, "notes_on_the_results": {"doubts": ["The highest point of the climb is held point 1, and no saddle, so the barrier is only a rough one."]}, "run_times": ["search by a learned potential (OrbMol-v2) plus a model of solvation (24 atoms): 598 s on 32 vCPUs (AMD EPYC).", "convergence of saddles, with the descents to their ends, by B3LYP-D4 in C-PCM water, in PySCF, 8 runs (24 atoms): 156 to 846 s each on 8 vCPUs (AMD EPYC, Intel Xeon).", "relaxation of the lowest candidates by B3LYP-D4 in C-PCM water, in PySCF, 6 runs (24 atoms): 34 to 380 s each on 8 vCPUs (AMD EPYC, Intel Xeon).", "vibrations by B3LYP-D4 in C-PCM water, in PySCF, 7 runs (24 atoms): 426 to 875 s each on 16 vCPUs (AMD EPYC, Intel Xeon).", "def2-TZVPD single points in PySCF, in four functionals in SMD water, and in ωB97M-V also in C-PCM and a vacuum, 16 runs (2 to 24 atoms): 11 to 642 s each on 4 vCPUs (AMD EPYC, Intel Xeon).", "search by a learned potential (OrbMol-v2) plus a model of solvation, 3 runs (15 to 24 atoms): 225 to 872 s each on 16 vCPUs (AMD EPYC, Intel Xeon).", "relaxed scan of a bond by B3LYP-D4 in C-PCM water, in PySCF (24 atoms): 398 s on 8 vCPUs (AMD EPYC).", "search by a learned potential (OrbMol-v2) plus a model of solvation, 4 runs (2 to 9 atoms): 10 to 30 s each on 4 vCPUs (AMD EPYC).", "relaxation of the lowest candidates by B3LYP-D4 in C-PCM water, in PySCF, 9 runs (2 to 15 atoms): 12 to 165 s each on 4 vCPUs (AMD EPYC, Intel Xeon).", "vibrations by B3LYP-D4 in C-PCM water, in PySCF, 5 runs (2 to 15 atoms): 7 to 311 s each on 4 vCPUs (AMD EPYC, Intel Xeon)."]}